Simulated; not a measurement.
{"formula": "Rb6GeBr8", "space_group": "R-3", "property": "refractive index and optical absorption", "method": {"name": "r²SCAN+rVV10 by independent particles, moved to HSE06's gap, without excitons, local fields, phonons or spin–orbit coupling", "program": "dft", "known_error": "In our tests on 54 crystals with direct gaps over 1.2 eV, it missed the refractive index measured below the gap by 3% on average, while Abbe numbers were about a quarter too high, and absorption near the edge was often only half the measured."}, "notes": ["The onsets rest on HSE06's gap, which is too narrow in such halides, and leave out excitons, which lower a real edge and so take back part of that error. In our tests on five, that gap lay from 1.5 eV under the measured edge of absorption to 0.3 above it.", "Coordinates of k are in the reciprocal axes of the conventional cell.", "The remaining notes are on the crystal's structure and ground state.", "The gap of a halide in r²SCAN+rVV10 is typically 25 to 35% too narrow, by our tests."], "caution": "Some of these results are doubtful; see the notes after them.", "values": {"refractive_index_at_long_wavelengths": 1.77, "electronic_permittivity": 3.13, "refractive_index_at_589_nm": 1.82, "birefringence_at_long_wavelengths": 0.002, "birefringence_at_589_nm": 0.003, "abbe_number": 21, "onset_of_direct_absorption_at_1_per_μm_eV": 4.61, "onset_above_band_gap_eV": 0.07, "onset_of_direct_absorption_at_10_per_μm_eV": 4.61, "direct_absorption_at_589_nm_per_μm": 0, "efficiency_of_an_ideal_solar_cell_0.5_μm_thick_by_direct_absorption_percent": 0.0}, "structure": {"cell": {"a": 9.857, "c": 19.663}, "sites": [["Rb", "18f", 0.0181, 0.4057, 0.9196], ["Ge", "3a", 0, 0, 0], ["Br", "6c", 0, 0, 0.3449], ["Br", "18f", 0.0087, 0.2413, 0.0825]], "relaxed_in": "r²SCAN+rVV10", "starting_structure": "a calculated one from the Alexandria database"}, "ground_state": {"method": "r²SCAN+rVV10", "program": "dft", "energy_above_hull_meV_per_atom": 33, "magnetic_order": "none"}, "notes_on_the_results": {"notes": ["Every transition is moved up by 0.59 eV, which makes the least direct gap 4.61 eV, as in HSE06. The band gap in HSE06 is 4.53 eV, and without phonons nothing is absorbed between the two.", "The transition across r²SCAN+rVV10's least direct gap, at a point near k = (0.32, 0.09, 0.38), is allowed: its Kane energy 2|p|²/m is 1.35 eV, as a mean over polarisations (1.9 across c and 0.16 along c).", "Up to 12 eV, the mean ε₂, smoothed by 0.1 eV, has peaks of 5.6 at 4.8 eV, 6.7 at 6.2 eV and 3.7 at 8.8 eV.", "Spin–orbit coupling, which is left out, narrows the band gap by 0.06 eV, and may move the onsets by as much."]}, "run_times": {"this_property": ["HSE06 single point with band energies (15 atoms, 16 k-points, bands at 4 k-points): 28 s on 16 vCPUs (Intel Xeon).", "r²SCAN+rVV10 single point with independent-particle optics (15 atoms, 50 k-points, 156 bands, k·p interpolation between the k-points): 70 s on 4 vCPUs (Intel Xeon).", "r²SCAN+rVV10 single point with independent-particle optics (15 atoms, 50 k-points, 1 k-point for the optics, 44 empty bands): 65 s on 4 vCPUs (Intel Xeon).", "Together these used 16 vCPU-minutes."]}}